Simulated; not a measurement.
{"formula": "DyNi(SO4)(OH)3", "space_group": "Pnma", "property": "altermagnetism and spin splitting", "method": {"name": "r²SCAN+U (U = 2.4 eV on Ni)", "program": "our DFT code", "known_error": "Its classing of a given order agreed with a second analysis for all 137 antiferromagnets in our tests, and r²SCAN overstated the largest splitting by 40% in the one metal that we set against photoemission (Yang et al., arXiv:2405.12575)."}, "notes": ["These values belong to the calculated collinear order, which may well not be the real one, and another order would have others.", "The class leaves out the moments of the 4f electrons that are held in the core, and so holds only while those have no order of their own.", "The remaining notes are on the crystal's structure and ground state.", "Dy is calculated as trivalent, with its 4f electrons held in the core, so their moment and levels are left out. Its PAW file is pslibrary's, regenerated with an added f projector that was set by agreement with VASP.", "In our tests on oxides of divalent Mn or Ni, the gap in r²SCAN with a U was mostly too narrow, by up to 1.8 eV.", "r²SCAN+U can choose the wrong magnetic order, or give one to a crystal that really has none."], "caution": "Some of these results are doubtful; see the notes after them.", "values": {"is_altermagnet_without_4f_moments": true, "largest_spin_moment_within_a_sphere_without_4f_moments_μB": 1.71, "wave_type": "d", "mean_splitting_in_the_top_1_eV_of_filled_states_eV": 0.008, "mean_splitting_in_the_bottom_1_eV_of_empty_states_eV": 0.005, "largest_splitting_in_those_filled_states_eV": 0.051, "is_clearly_below_other_sorts_of_order": false, "best_other_order_less_best_altermagnet_meV_per_magnetic_atom": 0.0}, "structure": {"cell": {"a": 6.951, "b": 7.236, "c": 10.291}, "sites": [["Dy", "4c", 0.2395, 0.25, 0.197], ["Ni", "4a", 0, 0, 0], ["H", "4c", 0.2301, 0.25, 0.9256], ["H", "8d", 0.0231, 0.0486, 0.7623], ["S", "4c", 0.1199, 0.25, 0.5544], ["O", "4c", 0.0511, 0.25, 0.4171], ["O", "4c", 0.127, 0.25, 0.9896], ["O", "4c", 0.4595, 0.25, 0.8527], ["O", "8d", 0.0466, 0.5667, 0.8079], ["O", "8d", 0.2368, 0.0816, 0.5762]], "relaxed_in": "r²SCAN+U (U = 2.4 eV on Ni)", "starting_structure": "a measured one from the Crystallography Open Database"}, "ground_state": {"method": "r²SCAN+U", "program": "our DFT code", "energy_above_hull_meV_per_atom": 0, "magnetic_order_without_4f_moments": "antiferromagnetic"}, "notes_on_the_results": {"notes": ["In the calculated order, spins are opposed in all of the Ni–Ni pairs at 3.62 Å. The real crystal's pattern can be another.", "It is an altermagnet, of d-wave type. No translation or inversion takes one spin's atoms to the other's, but a twofold screw rotation does. So the two spins' bands are split, with a sign that changes across two surfaces through Γ. Of the orders that were searched, the best that isn't an altermagnet lies within 0.5 meV per Ni of it, which is too close to rank. That compares the best order of each sort on the structure and k-points of the search's rougher runs, and so leaves out what each gains by relaxing. An order that alternates from cell to cell is no altermagnet. For each of the 7 distinct ways to double the cell, the one that is most like this order was also run, with no atom moved from this order's own relaxed structure. The lowest of those, which alternates across the (100) planes, lies within 0.5 meV per Ni of it, which is too close to rank. The energy that is given for the best other order counts the lowest of the doubled cells too.", "The splittings leave out spin–orbit coupling, and are between each band and the same band of the other spin at its k-point. A mean splitting is over a mesh of 251 k-points that is skewed to keep off the planes where symmetry allows no splitting. The largest splitting found in the top 1 eV of the filled states is 0.051 eV, between −0.89 and −0.84 eV from the valence top, at a point near k = (0.02, 0.3, 0.25). Bands are paired in order of energy, which understates a splitting where they cross. Here k is in the reciprocal axes of the conventional cell.", "The remaining notes are on the crystal's structure and ground state.", "Learned potentials relaxed some other structures of this formula and put them higher, and DFT didn't calculate them, so one may still be lower."]}, "run_times": {"this_property": ["Our DFT code, r²SCAN+U single point with band energies (52 atoms, 90 k-points, bands at 125 k-points, spin-polarised): 1.9 min on 16 vCPUs (AMD EPYC).", "Our DFT code, r²SCAN+U single point, 8 runs (spin-polarised): from 38 s (52 atoms, 64 k-points) to 1.7 min (104 atoms, 32 k-points) on 16 vCPUs (AMD EPYC), summing to 10 min.", "Together these used 3.3 vCPU-hours."]}}